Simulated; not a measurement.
{"formula": "Ba6Sb3P", "space_group": "P2_1/c", "property": "orbital make-up of the electronic states", "method": {"name": "r²SCAN+rVV10, with Löwdin's projections of the states", "program": "our DFT code", "known_error": "In our tests on 61 crystals, our DFT code and VASP agreed within 0.05 eV on a centre and 1 point on a share nine times in ten, but another choice of orbitals often changes a share by 10 to 60% of itself, and typically moves a centre by 0.1 eV, or by 0.3 for an early metal's d and 0.7 for a metal's p."}, "notes": ["Our DFT code projects the states on free atoms' orbitals, made orthogonal by Löwdin's method, and our own script averages over energy, so counts and shares are approximate.", "A shell's centre is the mean energy of the middle 80% of its filled states, over all its element's atoms, and its marks are the means around their 10% and 90% points. Its count includes its share of the bonds, so a formally empty shell has one too.", "Energies are from the valence-band top, and states are counted down to −17 eV. A shell may have gaps between its marks, so its centre is a mean and needn't be a level. Weight in a distant band can pull a mark far out, and the centre too.", "The shares of the highest filled and the lowest empty state are means over any states that are degenerate with them. Those within 0.3 eV can differ, since a flatter band nearby can outweigh that state.", "The rest of the states lies in shells that aren't named, such as most elements' outer s, or in no orbital, as between the atoms. At the lowest empty state it is so large that the named shells are a poor description. Most metals' empty p shells aren't projected on, so their neighbours' counts and shares take in part of that weight.", "The empty d shell of Ba is projected on for the shares, and not for the counts.", "The d shell of Ba is wide enough to take in part of the neighbours' states, so its weight in the filled states can be too high.", "These states are calculated without spin–orbit coupling, which would split Ba 5p and Sb 5p.", "The remaining notes are on the crystal's structure and ground state.", "Without spin–orbit coupling, a narrow gap in r²SCAN+rVV10 of a compound of Sb, Te, Hg or Tl can be too wide as well as too narrow."], "structure": {"cell": {"a": 8.389, "b": 9.039, "c": 14.513, "beta": 125.22}, "sites": [["Ba", "4e", 0.1278, 0.1798, 0.433], ["Ba", "4e", 0.2537, 0.6968, 0.4284], ["Ba", "4e", 0.4038, 0.0724, 0.2597], ["Sb", "2a", 0, 0, 0], ["Sb", "4e", 0.2211, 0.0806, 0.7491], ["P", "2d", 0.5, 0, 0.5]], "relaxed_in": "r²SCAN+rVV10", "starting_structure": "a calculated one from the Alexandria database"}, "values": {"filled_shells": {"Ba 5p": {"electrons_per_atom": 6.0, "centre_eV": -13.21, "lower_mark_eV": -13.5, "upper_mark_eV": -13.0}, "Sb 5s": {"electrons_per_atom": 1.8, "centre_eV": -7.47, "lower_mark_eV": -7.8, "upper_mark_eV": -7.3}, "Sb 5p": {"electrons_per_atom": 4.9, "centre_eV": -0.64, "lower_mark_eV": -1.4, "upper_mark_eV": -0.1}, "P 3p": {"electrons_per_atom": 5.0, "centre_eV": -0.83, "lower_mark_eV": -1.7, "upper_mark_eV": -0.3}}, "shares_within_0.3_eV_of_the_valence_band_top_percent": {"Sb 5p": 61, "Ba 5d": 24, "P 3p": 11, "the rest": 5}, "shares_within_0.3_eV_of_the_conduction_band_bottom_percent": {"Ba 5d": 56, "Sb 5p": 8, "Sb 5s": 5, "P 3p": 1, "the rest": 29}, "shares_of_the_highest_filled_state_percent": {"Sb 5p": 61, "Ba 5d": 22, "P 3p": 11, "the rest": 6}, "shares_of_the_lowest_empty_state_percent": {"Ba 5d": 37, "Sb 5s": 11, "Sb 5p": 6, "the rest": 46}}, "ground_state": {"method": "r²SCAN+rVV10", "program": "our DFT code", "energy_above_hull_meV_per_atom": 57, "magnetic_order": "none"}, "notes_on_the_results": {"notes": ["The highest energy at which Ba 5p holds most of the states is −12.92 eV, and the next band begins 4.65 eV above that."]}, "run_times": {"this_property": ["Our DFT code, r²SCAN+rVV10 single point with density of states, 2 runs (20 atoms, 3×3×3 k-mesh, 210-point k-mesh for the density of states): 79 to 88 s each on 16 vCPUs (AMD EPYC).", "Of these, the runs added for the analysis of the shells (methods run: r²SCAN+rVV10) used 21 vCPU-minutes.", "Of these, the runs added for the analysis of the band edges (methods run: r²SCAN+rVV10) used 23 vCPU-minutes.", "A calculation may also rest on runs that weren't added for it."]}}